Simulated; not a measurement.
{"formula": "RbPbIn2Br5", "space_group": "Cmc2_1", "property": "relaxed structure and formation energy", "method": {"name": "r²SCAN+rVV10", "program": "dft"}, "notes": ["A learned potential took the relaxation's first steps, and DFT finished it. No distortion of lower symmetry was looked for, except any that an order of spins or orbitals brings, so the crystal may be unstable against one.", "The values with spin–orbit coupling rest on a further run, with no atom moved. All the others leave it out. In our tests on four compounds of Pb, formation energies lay 0.12 eV per atom below measured enthalpies on average without the coupling, and 0.03 below with it.", "The hull is built from a list of measured and predicted phases of these elements, in the same method. Most of those were relaxed by a learned potential and then loosely by DFT, which in a few left the potential's cell as it was.", "Without spin–orbit coupling, which lowers free atoms of Tl, Pb, Bi and Po, the cohesive energy is too high.", "A label such as In1 counts that element's sites, in the structure's order.", "The formation energy is relative to bcc Rb, fcc Pb, fcc In and solid Br₂.", "Our list of phases has no other structure of this formula, so none was compared.", "Without spin–orbit coupling, the gap in r²SCAN+rVV10 of a halide of Tl or Pb is typically about 10% too narrow.", "With spin–orbit coupling a gap in r²SCAN+rVV10 is usually too narrow, so it needn't be nearer the real one than the gap without."], "values": {"formation_energy_eV_per_atom": -1.045, "energy_above_hull_meV_per_atom": 97, "cohesive_energy_eV_per_atom": 2.89, "band_gap_eV": 2.2, "gap_is_direct": false, "least_direct_gap_eV": 2.23, "density_g_per_cm3": 4.39, "volume_Å3_per_atom": 38.71, "magnetic_order": "none", "formation_energy_with_spin_orbit_eV_per_atom": -1.009, "band_gap_with_spin_orbit_eV": 1.78, "least_direct_gap_with_spin_orbit_eV": 1.92, "dimensions_of_bonding": 3, "is_polar": true, "nearest_neighbours_Å": {"Pb–Br": 2.98, "In–Br": 3.12, "Rb–Br": 3.29}, "neighbours": {"Rb": "5 Br (1 at 3.29, 3 at 3.33 and 1 at 3.34 Å)", "Pb": "6 Br at 2.98 to 3.08 Å [PbBr₆ octahedron, angles 87 to 94°]", "In1": "6 Br (2 at 3.12, 1 at 3.25 and 3 at 3.46 Å) [InBr₆ octahedron, uneven bonds, angles 78 to 118°]", "In2": "6 Br at 3.15 to 3.53 Å [InBr₆ octahedron, uneven bonds, angles 76 to 115°]", "Br1": "4 In (2 at 3.12 and 2 at 3.30 Å) and 1 Rb at 3.29 Å", "Br2": "1 Pb at 2.98 Å, 2 In at 3.20 Å and 1 Rb at 3.33 Å", "Br3": "2 Pb at 3.02 Å (93° apart), 1 Rb at 3.34 Å and 1 In at 3.46 Å", "Br4": "2 Pb at 3.07 Å (92° apart) and 3 In (2 at 3.46 and 1 at 3.53 Å)", "Br5": "1 Pb at 3.08 Å, 2 In at 3.15 and 3.25 Å and 2 Rb at 3.33 Å"}, "lowest_mixture_of_other_formulas": [{"formula": "RbPb2Br5", "space_group": "I4/mcm", "share_of_atoms": 0.444, "formation_energy_eV_per_atom": -1.324, "structure_is_from": "the Materials Project"}, {"formula": "RbInBr3", "space_group": "P-3", "share_of_atoms": 0.278, "formation_energy_eV_per_atom": -1.4, "structure_is_by_analogy": true}, {"formula": "InBr", "space_group": "Cmcm", "share_of_atoms": 0.222, "formation_energy_eV_per_atom": -0.741, "structure_is_from": "the Materials Project"}, {"formula": "In", "share_of_atoms": 0.056}], "energy_above_that_mixture_meV_per_atom": 97}, "structure": {"cell": {"a": 4.399, "b": 19.231, "c": 16.474}, "sites": [["Rb", "4a", 0, 0.0634, 0], ["Pb", "4a", 0, 0.245, 0.3811], ["In", "4a", 0, 0.354, 0.1648], ["In", "4a", 0, 0.4459, 0.7771], ["Br", "4a", 0, 0.031, 0.6661], ["Br", "4a", 0, 0.092, 0.4109], ["Br", "4a", 0, 0.2369, 0.0053], ["Br", "4a", 0, 0.2635, 0.7515], ["Br", "4a", 0, 0.4036, 0.3532]], "relaxed_in": "r²SCAN+rVV10", "before_relaxation": {"source": "a calculated one from the Alexandria database", "space_group": "Cmc2_1", "cell": {"a": 4.562, "b": 19.302, "c": 17.278}, "sites": [["Rb", "4a", 0, 0.0612, 0], ["Pb", "4a", 0, 0.2445, 0.3911], ["In", "4a", 0, 0.3522, 0.1791], ["In", "4a", 0, 0.4467, 0.7766], ["Br", "4a", 0, 0.0334, 0.6646], ["Br", "4a", 0, 0.0897, 0.401], ["Br", "4a", 0, 0.2397, 0.0096], ["Br", "4a", 0, 0.2639, 0.7683], ["Br", "4a", 0, 0.4031, 0.361]]}}, "notes_on_the_results": {"notes": ["Through its 6 Br, Pb shares a face with 1 In, edges with 2 Pb and 2 In, and corners with 5 In. Through its 6 Br, In1 shares faces with 1 Pb and 1 In, edges with 2 In, and corners with 4 Pb and 4 In (In–Br–In 134 to 146°). Through its 6 Br, In2 shares a face with 1 In, edges with 2 Pb and 2 In, and corners with 1 Pb and 4 In (In–Br–In 134 to 146°). That count leaves out Rb.", "No moments survive from a start with parallel spins.", "The band gap is indirect, from Γ to the zone-boundary point k = (0, 1, 0). The least direct gap lies at Γ. Here k is in the reciprocal axes of the conventional cell."], "on_the_method": {"known_error": "On compounds with a large volume per atom in our tests, it missed measured formation enthalpies by 0.06 eV per atom and volumes by 1.7% on average. Its competing phases and elements may have used any of our builds. Put on one zero, their energies agreed within 0.13 meV per atom in nine of ten, but about one magnetic run in fifty ended in another state."}}, "run_times": {"relaxation_and_ground_state": ["The learned potential PET-MAD, first guess at the structure, which DFT may not use (18 atoms): 16 s on 4 vCPUs (Intel Xeon).", "r²SCAN+rVV10 single point, 2 runs (18 atoms): 28 s (10 k-points) and 40 s (12 k-points, spin-polarised) on 4 vCPUs (Intel Xeon).", "r²SCAN+rVV10 relaxation, 2 runs (18 atoms): 26 s (80 k-points, 2 steps) and 30 s (12 k-points, 9 steps) on 16 vCPUs (Intel Xeon).", "r²SCAN+rVV10 single point with band energies, 2 runs (18 atoms, 20 k-points): 9 s (bands at 28 k-points) and 14 s (bands at 8 k-points) on 16 vCPUs.", "r²SCAN+rVV10+SOC single point with band energies, 2 runs (18 atoms, 10 k-points): 37 s (bands at 10 k-points) and 41 s (with a search for the band edges over many further k-points) on 16 vCPUs (Intel Xeon).", "Together these used 47 vCPU-minutes."]}}